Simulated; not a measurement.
{"property": "core-level binding energies and their shifts (XPS)", "surface": "Ru(0001), with a quarter layer of O in hcp hollows (2×2)", "species": "Si(OEt)4 (tetraethoxysilane), adsorbed whole. 2 of its O are each bonded to 1 Ru of the surface.", "structure_from": "r²SCAN+rVV10 in our DFT code relaxed it, after a search with a learned potential. It's the lowest structure found in which the adsorbate stays whole, and its reactions, which may lead lower, weren't searched for. In that functional it lies at -1.61 eV from the clean slab and the free adsorbate.", "series": ["Core levels after adsorption of the compounds SiX4 on Ru(0001), with a quarter layer of O in hcp hollows (2×2), changing the ligands", "Core levels after adsorption of Si(OEt)4 on metals with adsorbed O, changing the metal, with its usual cover of O", "Core levels after adsorption of Si(OEt)4 on the metals, nitrides and oxides that meet in selective deposition, changing the surface", "Core levels after adsorption of Si(OEt)4 on Ru(0001), changing how the surface is ended"], "slab": "The slab was cut from the bulk crystal, with 4 atomic layers. The lowest 2 are held at the bulk's places. Here its cell has 64 Ru, 8 O, Si, 8 C and 20 H in all, on 1.01 nm², which makes 0.99 of the added species per nm².", "definition": "A binding energy is the energy that takes one electron out of that atom's core shell, with the other electrons relaxed and the nuclei held, as in the main line of an X-ray photoelectron spectrum (XPS). It counts from the Fermi level. For a shift from a gas, the clean face's work function is added. A shift is this line less the other, so that a positive one is a higher binding energy. Its initial-state part is the change in the depth of the shell's Kohn–Sham level without a hole, and its final-state part is the rest, which is negative where the hole is better screened. Satellites, multiplets and vibrations are left out.", "method": "Plane-wave PAW DFT in VASP 6.6.1, in r²SCAN, RPBE and PBEsol, all on that one structure, with a cutoff of 450 eV, real-space projectors, Gaussian smearing of 0.15 eV, a shifted 3×3 mesh, and the Coulomb kernel cut off across the vacuum. The PAW files are Ru, O, Si_GW, C and H. Each energy is the difference of two self-consistent total energies, with and without the hole (ΔSCF). The hole is spherical and has no spin, and the rest of the core is frozen. The runs have no spin. The electron goes to the Fermi level. Our own classical correction, for a charge and its mirror image with the calculated dipole, takes out the repulsion of the hole's periodic images. Charges are Bader's, from critic2, and count the hole's own. They're only a rough guide to a shift, since a hole makes its atom's basin swell, and the border between two atoms of one element moves easily. So a species' gain of Bader electrons overstates what the hole draws from the slab, most of all where its atom is bonded to the surface. A bond here is a distance within about 0.4 Å of the sum of two covalent radii.", "scale": "The calculation gives only differences, so each functional is made to match one measured line of each element, which no shift depends on: Si 2p3/2 at 107.1 eV in SiH4 gas (our estimate from the 107.3 eV that Ozaki et al., 2016 give for Si 2p, which we take for the doublet's centre); O 1s at 539.9 eV in H2O gas (as given by Ozaki et al., 2016); C 1s at 290.84 eV in CH4 gas (as given by Wang and Chong, 2025); Ru 3d5/2 at 280 eV from the Fermi level in ruthenium (as given by the X-Ray Data Booklet).", "known_errors": "Our lab check was on faces of metals, clean and with atoms or small molecules. r²SCAN missed 19 measured shifts of the substrate's own top atoms by 0.07 eV on average, or 20% of their mean size (RPBE by 0.06 eV and PBEsol by 0.06 eV), and by 0.1 at most, and had the right sign in 15 of the 15 of 0.2 eV or more. It missed 34 binding energies by 0.20 eV on average, or 0.05% (RPBE by 0.26 eV and PBEsol by 0.27 eV), and by 0.7 at most. In a change of those from one species or surface to another it missed by 0.29 eV, or 23% of the changes' mean size. That met our own marks. It had no case like this one, with such a species on this sort of substrate, so these values' errors may be larger. On the molecules by which we chose the PAW files, r²SCAN's shifts differed on average from those of all-electron PySCF, whose whole core relaxes, by 0.18 eV for Si (7%; 6 molecules; 0.11 eV in the final-state part alone), 0.03 eV for O (2%; 8 molecules; 0.05 eV in the final-state part alone), 0.05 eV for C (1%; 10 molecules; 0.03 eV in the final-state part alone) and 0.34 eV for Ru (5%; 3 molecules; 0.07 eV in the final-state part alone). In tests on Al, Cu or Ru, a line moved by 0.02 eV on average and 0.07 at most with the holes twice as far apart, at the same coverage (6 holes, in PBEsol); by 0.01 eV on average and 0.02 at most with a finer k-mesh (6 holes, in PBEsol); by 0.04 eV on average and 0.14 at most with a cutoff of 600 eV and exact projectors (6 holes, in r²SCAN). At the top of a tall species the holes' distance moved one by 0.11 eV. No thicker slab of a metal was tested. No shift of a surface species from a free molecule was checked against measurements, and such a one also has the error of the face's vacuum level. The lines are for this coverage, and include the field of the species in the other cells. In three PBEsol tests outside metals, a quarter of the coverage moved a line by 0.14 to 0.37 eV, or 14 to 27% of the species' change to the vacuum level. A line also depends on its structure: bonds 0.02 Å shorter moved one molecule's Hf 4f by 0.22 eV.", "substrate": {"about": "Its own lines are of a hole in a supercell of 96 atoms of the bulk crystal, at the slab's calculated lattice. The scales' crystals have lattices of their own, so even a pure metal's line can differ a little from the one that sets its scale.", "binding_energy_eV": {"Ru 3d5/2": {"r²SCAN": 279.99, "RPBE": 280.0, "PBEsol": 279.99}}, "clean_face's_work_function_eV": {"r²SCAN": 5.21, "RPBE": 5.02, "PBEsol": 5.3}, "work_function_with_the_species_in_r²SCAN_eV": 3.5}, "lines": [{"line": "Si 2p3/2", "atom": "Si1", "which_is": "Si in Si(OEt)4, bonded to 4 O", "atoms_like_it_with_itself": 1, "bond_lengths_ang": {"O": [1.61, 1.62, 1.64, 1.66]}, "height_over_the_clean_face's_outermost_heavy_atom_ang": 2.2, "doubt": "With a hole in every cell the work function is under 2 eV, so the species probably draws too many electrons. In one such test, putting the holes twice as far apart cut those by 30%, and the line by 0.11 eV.", "binding_energy_eV": {"r²SCAN": 102.89, "RPBE": 102.76, "PBEsol": 102.61}, "shifts": [{"from": "free Si(OEt)4's Si bonded to 4 O", "eV": {"r²SCAN": 0.6, "RPBE": 0.47, "PBEsol": 0.56}, "initial-state_part_in_r²SCAN_eV": 2.17, "final-state_part_in_r²SCAN_eV": -1.57}], "in_r²SCAN": {"bader_charge_without_and_with_the_hole_e": [3.19, 3.38], "species'_gain_of_bader_electrons_with_the_hole": 0.35, "correction_for_the_hole's_images_already_included_eV": -0.15}}, {"line": "O 1s", "atom": "O2", "which_is": "O in Si(OEt)4, bonded to C and Si, and to Ru of the surface", "atoms_like_it_with_itself": 2, "bond_lengths_ang": {"C": [1.45], "Si": [1.64], "surface Ru": [2.49]}, "height_over_the_clean_face's_outermost_heavy_atom_ang": 1.4, "binding_energy_eV": {"r²SCAN": 532.43, "RPBE": 532.38, "PBEsol": 532.45}, "shifts": [{"from": "free Si(OEt)4's O bonded to C and Si", "eV": {"r²SCAN": 0.09, "RPBE": -0.03, "PBEsol": 0.09}, "initial-state_part_in_r²SCAN_eV": 2.25, "final-state_part_in_r²SCAN_eV": -2.16}], "in_r²SCAN": {"bader_charge_without_and_with_the_hole_e": [-1.36, -0.81], "species'_gain_of_bader_electrons_with_the_hole": 0.33, "range_of_the_like_atoms'_initial-state_shifts_from_this_one_eV": [0.0, 0.27], "correction_for_the_hole's_images_already_included_eV": -0.08}}, {"line": "C 1s", "atom": "C3", "which_is": "C in Si(OEt)4, bonded to 2 H, O and C", "atoms_like_it_with_itself": 4, "bond_lengths_ang": {"H": [1.09, 1.09], "O": [1.47], "C": [1.51]}, "height_over_the_clean_face's_outermost_heavy_atom_ang": 1.9, "doubt": "With a hole in every cell the work function is under 2 eV, so the species probably draws too many electrons. In one such test, putting the holes twice as far apart cut those by 30%, and the line by 0.11 eV.", "binding_energy_eV": {"r²SCAN": 286.37, "RPBE": 286.3, "PBEsol": 286.23}, "shifts": [{"from": "free Si(OEt)4's C bonded to 2 H, O and C", "eV": {"r²SCAN": -0.42, "RPBE": -0.56, "PBEsol": -0.46}, "initial-state_part_in_r²SCAN_eV": 1.66, "final-state_part_in_r²SCAN_eV": -2.08}], "in_r²SCAN": {"bader_charge_without_and_with_the_hole_e": [0.4, -0.61], "species'_gain_of_bader_electrons_with_the_hole": 0.39, "range_of_the_like_atoms'_initial-state_shifts_from_this_one_eV": [-0.13, 0.18], "correction_for_the_hole's_images_already_included_eV": -0.09}}, {"line": "O 1s", "atom": "O4", "which_is": "O in Si(OEt)4, bonded to C and Si", "atoms_like_it_with_itself": 2, "bond_lengths_ang": {"C": [1.43], "Si": [1.61]}, "height_over_the_clean_face's_outermost_heavy_atom_ang": 2.8, "doubt": "With a hole in every cell the work function is under 2 eV, so the species probably draws too many electrons. In one such test, putting the holes twice as far apart cut those by 30%, and the line by 0.11 eV.", "binding_energy_eV": {"r²SCAN": 532.61, "RPBE": 532.56, "PBEsol": 532.59}, "shifts": [{"from": "free Si(OEt)4's O bonded to C and Si", "eV": {"r²SCAN": 0.27, "RPBE": 0.15, "PBEsol": 0.23}, "initial-state_part_in_r²SCAN_eV": 1.77, "final-state_part_in_r²SCAN_eV": -1.5}], "in_r²SCAN": {"bader_charge_without_and_with_the_hole_e": [-1.4, -0.8], "species'_gain_of_bader_electrons_with_the_hole": 0.31, "correction_for_the_hole's_images_already_included_eV": -0.18}}, {"line": "C 1s", "atom": "C5", "which_is": "C in Si(OEt)4, bonded to 3 H and C", "atoms_like_it_with_itself": 1, "bond_lengths_ang": {"H": [1.09, 1.09, 1.09], "C": [1.51]}, "height_over_the_clean_face's_outermost_heavy_atom_ang": 2.4, "doubt": "With a hole in every cell the work function is under 2 eV, so the species probably draws too many electrons. In one such test, putting the holes twice as far apart cut those by 30%, and the line by 0.11 eV.", "binding_energy_eV": {"r²SCAN": 284.85, "RPBE": 284.88, "PBEsol": 284.72}, "shifts": [{"from": "free Si(OEt)4's C bonded to 3 H and C", "eV": {"r²SCAN": -0.37, "RPBE": -0.47, "PBEsol": -0.42}, "initial-state_part_in_r²SCAN_eV": 1.3, "final-state_part_in_r²SCAN_eV": -1.67}], "in_r²SCAN": {"bader_charge_without_and_with_the_hole_e": [0.0, -1.13], "species'_gain_of_bader_electrons_with_the_hole": 0.29, "correction_for_the_hole's_images_already_included_eV": -0.14}}, {"line": "C 1s", "atom": "C6", "which_is": "C in Si(OEt)4, bonded to 3 H and C", "atoms_like_it_with_itself": 3, "bond_lengths_ang": {"H": [1.09, 1.09, 1.09], "C": [1.51]}, "height_over_the_clean_face's_outermost_heavy_atom_ang": 5.5, "doubt": "With a hole in every cell the work function is under 2 eV, so the species probably draws too many electrons. In one such test, putting the holes twice as far apart cut those by 30%, and the line by 0.11 eV. The hole draws much of an electron from the slab, although it lies over 4 Å above the surface. That state may be weak in a spectrum, whose main line would then lie higher.", "binding_energy_eV": {"r²SCAN": 286.38, "RPBE": 286.21, "PBEsol": 286.23}, "shifts": [{"from": "free Si(OEt)4's C bonded to 3 H and C", "eV": {"r²SCAN": 1.16, "RPBE": 0.85, "PBEsol": 1.09}, "initial-state_part_in_r²SCAN_eV": 1.76, "final-state_part_in_r²SCAN_eV": -0.6}], "in_r²SCAN": {"bader_charge_without_and_with_the_hole_e": [0.01, -1.19], "species'_gain_of_bader_electrons_with_the_hole": 0.66, "range_of_the_like_atoms'_initial-state_shifts_from_this_one_eV": [-0.1, 0.06], "correction_for_the_hole's_images_already_included_eV": -0.09}}, {"line": "Ru 3d5/2", "atom": "Ru7", "which_is": "surface Ru bonded to O and 9 Ru, and to O of the species", "atoms_like_it_with_itself": 1, "bond_lengths_ang": {"O": [2.03], "Ru": "2.55 to 2.90", "species O": [2.49]}, "height_over_the_clean_face's_outermost_heavy_atom_ang": -1.1, "binding_energy_eV": {"r²SCAN": 280.15, "RPBE": 280.12, "PBEsol": 280.15}, "shifts": [{"from": "the substrate's own line", "eV": {"r²SCAN": 0.16, "RPBE": 0.13, "PBEsol": 0.16}, "initial-state_part_in_r²SCAN_eV": 0.22, "final-state_part_in_r²SCAN_eV": -0.06}], "in_r²SCAN": {"bader_charge_without_and_with_the_hole_e": [0.32, 0.01], "correction_for_the_hole's_images_already_included_eV": 0.0}}, {"line": "Ru 3d5/2", "atom": "Ru8", "which_is": "surface Ru bonded to 9 Ru, and to O of the species", "atoms_like_it_with_itself": 1, "bond_lengths_ang": {"Ru": "2.58 to 2.72", "species O": [2.42]}, "height_over_the_clean_face's_outermost_heavy_atom_ang": -1.2, "binding_energy_eV": {"r²SCAN": 279.59, "RPBE": 279.61, "PBEsol": 279.65}, "shifts": [{"from": "the substrate's own line", "eV": {"r²SCAN": -0.4, "RPBE": -0.39, "PBEsol": -0.34}, "initial-state_part_in_r²SCAN_eV": -0.34, "final-state_part_in_r²SCAN_eV": -0.06}], "in_r²SCAN": {"bader_charge_without_and_with_the_hole_e": [0.11, -0.17], "correction_for_the_hole's_images_already_included_eV": 0.0}}], "agreement_of_the_functionals": {"shifts_whose_sign_they_agree_on": 7, "shifts_whose_sign_they_disagree_on": 0, "other_shifts_within_0.1_eV_of_zero_in_one_or_more": 1, "their_mean_span": "0.13 eV, or 29% of the shifts' mean size"}, "clean_face's_top_atoms'_binding_energies_in_r²SCAN_eV": ["O bonded to 3 Ru, 0.0 Å deep: 530.12", "Ru bonded to O and 9 Ru, 1.1 Å deep: 280.10", "Ru bonded to 9 Ru, 1.2 Å deep: 279.49", "Ru bonded to 12 Ru, 3.2 Å deep: 280.20"], "structure": {"about": "In Å, with z along the outward normal. The atoms with lines are numbered, and the rest of the species and the slab's nearest atoms follow.", "cell_ang": [[10.788, 0.0, 0.0], [-5.394, 9.343, 0.0], [0.0, 0.0, 25.0]], "atoms": ["Si1 0.00 0.00 0.00", "O2 1.17 0.74 -0.88", "C3 -0.97 -2.43 -0.29", "O4 -1.13 0.98 0.60", "C5 -2.78 2.70 0.15", "C6 0.52 -1.99 3.25", "Ru7 0.75 1.08 -3.31", "Ru8 -0.70 -1.20 -3.40", "C -2.49 1.22 0.20", "H -2.12 3.19 -0.57", "H -2.63 3.16 1.12", "H -3.82 2.85 -0.16", "H -2.68 0.75 -0.77", "H -3.14 0.72 0.94", "C -2.18 -2.24 0.59", "O -0.60 -1.19 -0.98", "H -2.46 -3.20 1.03", "H -1.99 -1.54 1.41", "H -3.03 -1.88 0.00", "H -0.10 -2.77 0.27", "H -1.18 -3.16 -1.07", "C 1.73 3.04 -0.23", "C 2.14 1.58 -0.21", "H 1.62 3.41 -1.27", "H 0.77 3.20 0.26", "H 2.50 3.65 0.24", "H 3.09 1.43 -0.73", "H 2.25 1.22 0.82", "C 0.43 -0.61 2.65", "O 0.77 -0.67 1.26", "H 1.51 -2.42 3.09", "H 0.33 -1.95 4.33", "H -0.22 -2.66 2.80", "H -0.57 -0.18 2.77", "H 1.14 0.06 3.14", "O -0.76 1.94 -2.27", "Ru 2.00 3.47 -3.47", "O -0.67 -7.42 -2.22", "O 1.99 6.57 -2.24", "Ru -1.97 -3.60 -3.39", "Ru 2.03 -1.13 -3.39", "Ru 3.31 1.08 -3.41", "Ru 0.67 -0.41 -5.44", "Ru -0.69 -2.78 -5.45", "Ru -2.06 -0.42 -5.46", "Ru 2.00 1.88 -5.46", "Ru -2.14 1.09 -3.40", "Ru -3.41 -1.12 -3.38", "Ru 0.58 -3.59 -3.38", "Ru -0.68 1.90 -5.50", "Ru -0.71 3.57 -3.40", "Ru -3.40 3.47 -3.48", "O 1.99 -2.76 -2.23", "Ru -4.66 1.08 -3.38", "Ru 0.57 5.76 -3.38", "Ru -0.69 -5.79 -3.37"]}, "run_times": ["the ground state of a slab in VASP, in PBEsol and then RPBE and then r²SCAN (101 atoms): 1,573 s on 16 vCPUs (AMD EPYC).", "a core hole of a slab in VASP, in PBEsol and then RPBE and then r²SCAN, 8 runs (101 atoms): 2,084 to 3,273 s each on 16 vCPUs (AMD EPYC, Intel Xeon)."]}